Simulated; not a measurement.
{"formula": "Cs4Ca3InCl12", "space_group": "Im-3m", "property": "effective masses", "method": {"name": "r²SCAN+rVV10 without spin–orbit coupling or phonons, as the bare bands' conductivity masses, averaged over each edge's carriers at 300 K", "program": "The DFT code and BoltzTraP2 26.3.1", "known_error": "We have no test on magnets, whose masses depend strongly on the functional."}, "notes": ["The distance to the next band is the least at one k-point, among the states within 0.1 eV of the edge.", "The masses are averaged over magnetic domains.", "Spin–orbit coupling on its heavy atoms can change the masses markedly.", "The moments are held in their order, which a real crystal may have lost at 300 K. Another order, even of nearly the same energy, can halve or double a heavy mass.", "The calculated cell is nearly 8 copies of a smaller one. That folds the bands, so the next band can be the same one, brought from another wavevector.", "The remaining notes are on the crystal's structure and ground state.", "r²SCAN+rVV10 can choose the wrong magnetic order, or give one to a crystal that really has none."], "caution": "Some of these results are doubtful; see the notes after them.", "structure": {"cell": {"a": 10.762}, "sites": [["Cs", "8c", 0.25, 0.25, 0.25], ["Ca", "6b", 0, 0.5, 0.5], ["In", "2a", 0, 0, 0], ["Cl", "12d", 0.25, 0, 0.5], ["Cl", "12e", 0.2512, 0, 0]], "relaxed_in": "r²SCAN+rVV10", "starting_structure": "a calculated one from the Alexandria database"}, "values": {"electron_mass_mₑ": 2.8, "electron_density_of_states_mass_mₑ": 3.5, "effective_density_of_conduction_states_at_300_K_per_cm3": 1.7e+20, "distance_to_the_next_conduction_band_of_its_spin_eV": 2.68, "hole_mass_mₑ": 2.7, "hole_density_of_states_mass_mₑ": 4.5, "effective_density_of_valence_states_at_300_K_per_cm3": 2.4e+20, "distance_to_the_next_valence_band_of_its_spin_eV": "over 3"}, "ground_state": {"method": "r²SCAN+rVV10", "program": "dft", "energy_above_hull_meV_per_atom": 47, "magnetic_order": "antiferromagnetic"}, "notes_on_the_results": {"notes": ["Holes: 2.75 mₑ in all directions. Their density-of-states mass, with all bands and valleys, is 4.54 mₑ. At the edge's own wavevector, the next band of its spin lies 3.29 eV lower. Among the states within 0.1 eV of the edge, that vertical distance falls to about 3.01 eV.", "The gap of these bands, 0.48 eV, is well under HSE06's, 1.02, so their edges may be other states than the real ones, or have other shapes.", "The remaining notes are on the crystal's structure and ground state.", "In r²SCAN+rVV10, a gap as narrow as this crystal's is often half the real one, or less."]}, "run_times": {"this_property": ["r²SCAN+rVV10 single point with band energies, 5 runs (40 atoms, 32 k-points, spin-polarised): from 56 s (bands at 15 k-points) to 12 min (bands at 256 k-points) on 16 vCPUs (Intel Xeon), summing to 29 min.", "BoltzTraP2, band interpolation and Boltzmann transport (40 atoms, 4 bands, 334 irreducible k-points): 2 s on 4 vCPUs (AMD EPYC).", "Together these used 7.7 vCPU-hours."]}}